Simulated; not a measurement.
{"formula": "HfCrGe", "space_group": "P-62m", "property": "Bader charges", "method": {"name": "r²SCAN, with Bader's analysis of the density", "program": "our DFT code", "known_error": "In our tests on over 100 crystals, our DFT code's and VASP's mean charges of an element differed by 0.01 e in the median, and by about 0.3 e at most, in perchlorates, where our DFT code's match a calculation with all the electrons."}, "notes": ["Sites are numbered by element in the order of the structure's list, and are given only where an element's atoms differ by 0.05 e or more.", "A Bader charge is not an oxidation state: in a salt it's usually smaller, and in an alloy it also counts how the atoms share the space.", "Our own script averages the atoms' charges, and gives any maximum of the density on a bond between two like atoms of a non-metal or metalloid to those atoms.", "Electrons between the atoms, as in an electride, count as an atom's unless the density has a maximum there.", "The values leave out spin–orbit coupling.", "The remaining notes are on the crystal's structure and ground state.", "r²SCAN puts the magnetic metals Cr, Fe and Co too low in energy beside many of their compounds, so one that has been made can seem unstable, most of all where that element is among its competing phases.", "r²SCAN can give a metal moments that are too large, or that the real one lacks, and can choose the wrong order."], "caution": "The crystal's structure or ground state is in some doubt; see the notes after the results.", "structure": {"cell": {"a": 6.774, "c": 3.711}, "sites": [["Hf", "3f", 0.4104, 0, 0], ["Cr", "3g", 0.7555, 0, 0.5], ["Ge", "1a", 0, 0, 0], ["Ge", "2d", "1/3", "2/3", 0.5]], "relaxed_in": "r²SCAN", "starting_structure": "a calculated one from the Alexandria database"}, "values": {"mean_charges_e": {"Hf": 1.41, "Cr": 0.24, "Ge": -1.65}, "charges_of_unlike_sites_e": {"Ge1": -1.44, "Ge2": -1.76}, "mean_basin_volumes_Å3": {"Hf": 14.7, "Cr": 13.7, "Ge": 20.8}}, "ground_state": {"method": "r²SCAN", "program": "our DFT code", "energy_above_hull_meV_per_atom": 40, "magnetic_order": "ferromagnetic"}, "notes_on_the_results": {"notes": ["The remaining notes are on the crystal's structure and ground state.", "The crystal lies 40 meV per atom above another structure of this formula, one from our own calculations in space group I4/mmm."]}, "run_times": {"this_property": ["Our DFT code, r²SCAN single point with Bader charges (9 atoms, 832 k-points, spin-polarised): 2.4 min on 4 vCPUs (AMD EPYC)."]}}